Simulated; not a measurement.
{"formula": "Nb2Rh2InSb", "space_group": "I-42d", "property": "Seebeck coefficient against doping and temperature", "of": {"carriers": "electrons"}, "method": {"name": "Boltzmann equation at a constant relaxation time, on HSE06's bands with spin–orbit coupling, as our own script fitted them to its levels and r²SCAN's", "program": "The DFT code and BoltzTraP2 26.3.1", "known_error": "In our tests on 16 doped crystals with gaps under 1 eV in r²SCAN, it missed 66 measured coefficients by 20 μV/K in the median, and nine in ten by under 70."}, "notes": ["BoltzTraP2 interpolated the bands from 98 k-points that symmetry leaves distinct, and misses further points near the edges by about 2 meV.", "In an intermetallic compound of a transition metal, HSE06 can make the gap far too wide.", "Each mass is that of one parabolic band with as many electrons and the same conductivity or Seebeck coefficient. Those are of the electrons alone, and count the undoped crystal's own among them.", "The values without an axis are for grains of all orientations side by side.", "While one sign of carrier conducts, the coefficient depends on how the relaxation time changes with energy, and not on its length. The second set of values has scattering in proportion to the density of states, which in doped crystals missed measurements by more, nearly always falling short, and sometimes had the wrong sign.", "The highest power factor is sought among the dopings of 10¹⁷ to 10²¹ per cm³ that give the coefficient the carriers' own sign, and leave the Fermi level within 0.5 eV of the gap.", "Doping only moves the Fermi level in the static crystal's bands, which is crude at 10²¹ per cm³. Phonon drag and polarons are left out, and whether the crystal can be so doped or so heated isn't calculated.", "The remaining notes are on the crystal's structure and ground state.", "In an intermetallic compound, boride, carbide or silicide of a transition metal, the gap in r²SCAN can be too wide as well as too narrow."], "caution": "Some of these results are doubtful; see the notes after them.", "values": {"net_doping_per_cm3": [1e+18, 1e+19, 1e+20, 1e+21], "seebeck_coefficient_microvolt_per_K": {"300 K": [-446, -257, -102, -28], "600 K": [-551, -355, -173, -64], "900 K": [-436, -421, -236, -103]}, "seebeck_coefficient_with_scattering_by_density_of_states_microvolt_per_K": {"300 K": [-343, -168, -55, 33], "600 K": [-465, -272, -103, 31], "900 K": [-332, -334, -151, 5]}, "seebeck_coefficient_by_axis_microvolt_per_K": {"a": {"300 K": [-435, -248, -99, -33], "600 K": [-547, -352, -174, -71], "900 K": [-400, -423, -239, -109]}, "c": {"300 K": [-481, -285, -109, -10], "600 K": [-560, -363, -172, -43], "900 K": [-546, -418, -227, -84]}}, "conductivity_over_relaxation_time_1e18_per_ohm_m_s": {"300 K": [0.083, 0.82, 7.3, 34], "600 K": [0.069, 0.68, 6.2, 31], "900 K": [0.069, 0.51, 4.7, 27]}, "conductivity_over_relaxation_time_by_axis_1e18_per_ohm_m_s": {"a": {"300 K": [0.097, 0.93, 7.8, 39], "600 K": [0.075, 0.74, 6.6, 36], "900 K": [0.077, 0.55, 5.1, 31]}, "c": {"300 K": [0.057, 0.59, 6.3, 24], "600 K": [0.056, 0.56, 5.3, 23], "900 K": [0.051, 0.42, 3.8, 20]}}, "undoped_seebeck_coefficient_microvolt_per_K": {"600 K": -64, "900 K": -23}, "undoped_seebeck_coefficient_with_scattering_by_density_of_states_microvolt_per_K": {"600 K": 95, "900 K": 53}, "undoped_seebeck_coefficient_by_axis_microvolt_per_K": {"a": {"600 K": 40, "900 K": 56}, "c": {"600 K": -517, "900 K": -379}}, "undoped_conductivity_over_relaxation_time_1e18_per_ohm_m_s": {"600 K": 0.0016, "900 K": 0.045}, "undoped_conductivity_over_relaxation_time_by_axis_1e18_per_ohm_m_s": {"a": {"600 K": 0.002, "900 K": 0.056}, "c": {"600 K": 0.00091, "900 K": 0.025}}, "undoped_carriers_of_each_sign_per_cm3": {"600 K": 1.3e+16, "900 K": 4.6e+17}, "fermi_level_above_the_conduction_band_bottom_eV": {"300 K": [-0.06, 0.01, 0.11, 0.33], "600 K": [-0.19, -0.07, 0.07, 0.3], "900 K": [-0.35, -0.18, 0.01, 0.26]}, "conductivity_mass_in_electron_masses": {"300 K": [0.34, 0.35, 0.39, 0.84], "600 K": [0.41, 0.42, 0.46, 0.9], "900 K": [0.55, 0.56, 0.61, 1.0]}, "seebeck_mass_in_electron_masses": {"300 K": [0.69, 0.72, 0.79, 0.93], "600 K": [0.78, 0.79, 0.81, 1.1], "900 K": [0.9, 0.9, 0.94, 1.2]}, "highest_power_factor_over_relaxation_time_1e10_W_per_m_K2_s": {"300 K": 7.9, "600 K": 19, "900 K": 31}, "doping_at_that_power_factor_per_cm3": {"300 K": 6e+19, "600 K": 1e+20, "900 K": 3e+20}, "seebeck_coefficient_at_that_power_factor_microvolt_per_K": {"300 K": -131, "600 K": -154, "900 K": -155}, "gap_of_these_bands_eV": 0.82}, "structure": {"cell": {"a": 6.16, "c": 12.345}, "sites": [["Nb", "8c", 0, 0, 0.2467], ["Rh", "8d", 0.2591, 0.25, 0.125], ["In", "4a", 0, 0, 0], ["Sb", "4b", 0, 0, 0.5]], "relaxed_in": "r²SCAN", "starting_structure": "a calculated one from the Open Quantum Materials Database"}, "ground_state": {"method": "r²SCAN", "program": "dft", "energy_above_hull_meV_per_atom": 0, "magnetic_order": "none"}, "notes_on_the_results": {"notes": ["The bands are r²SCAN's, corrected by a fit to HSE06's own levels at 35 k-points. Near the edges the fit misses a point that is left out of it by about 7 meV, on average.", "The bands have a gap of 0.82 eV, against a gap of 0.44 eV in r²SCAN with spin–orbit coupling. HSE06 was made self-consistent on a thin k-mesh, which can widen a narrow gap by about 0.05 eV.", "Within 0.3 eV of their bottom, the conduction bands have minima at Γ (one valley) and at the zone-boundary point k = (0, 0, 1) (one valley, shared by 2 bands, 0.03 eV higher). Here k is in the reciprocal axes of the conventional cell. Valleys with a barrier of under 15 meV between them count as one.", "The undoped crystal's own electrons and holes change the coefficient by 10 μV/K or more up to 10¹⁸ per cm³ at 900 K, and the second set's often at heavier doping and lower temperature too. Those values hang on the gap, and on giving electrons and holes the same relaxation time.", "The undoped values hang on the gap, and the coefficient above all on the assumption that electrons and holes have the same relaxation time. At 600 and 900 K the two sets disagree even in its sign, so the bands alone don't settle it. At 600 K they hold only for a perfect crystal, since a real one's defects can outnumber so few carriers. At 300 K the gap is too wide for the sums to give them."]}, "run_times": {"this_property": ["r²SCAN+SOC single point with band energies, 4 runs (12 atoms, 75 k-points): from 13 s (bands at 5 k-points) to 35 s (bands at 55 k-points) on 16 vCPUs, summing to 1.7 min.", "Gaussian-process model of a hybrid's correction to the bands, 3 runs: 1 to 2 s each on 4 vCPUs (AMD EPYC), summing to 4 s.", "HSE06+SOC single point with band energies, 3 runs (12 atoms, 16 k-points, light settings): from 2.5 min to 2.9 min (both of those: bands at 9 k-points) on 16 vCPUs (AMD EPYC), summing to 8.1 min.", "BoltzTraP2, band interpolation and Boltzmann transport (12 atoms, 30 bands, 98 irreducible k-points): 8 s on 4 vCPUs (AMD EPYC).", "BoltzTraP2, band interpolation and search for valleys (12 atoms, 30 bands, 98 irreducible k-points): 3 s on 4 vCPUs (AMD EPYC).", "Together these used 2.6 vCPU-hours."]}}